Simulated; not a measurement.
{"material": "amorphous Ta₀.₉Nb₀.₁O₂.₁₄N₀.₂₄ on monolayer WSe₂", "family": "amorphous insulators on monolayer channels", "design": {"channel": "WSe2", "host": "Ta", "guest": "Nb", "share": 0.1, "nitrogen": 0.1}, "what": "one periodic stack of amorphous Ta₀.₉Nb₀.₁O₂.₁₄N₀.₂₄ and monolayer WSe₂, with two interfaces", "formula": "Nb4Ta31W12H8N9O78Se24", "method": "A stack is periodic, with one perfect trigonal prismatic sheet of 12 formula units between the two faces of a film of the insulator. The film was melted and quenched alone by the learned potential PET-MAD, with every mass set to 25 u, and four hydrogens on each face, which extra anions balance (two H₂O in an oxide). Restraints kept it within 21 Å, the anions apart, and each hydrogen on an anion near its face. That potential, with D3's dispersion, laid the sheet on the film and set the stack's height. Then r²SCAN+rVV10 relaxed its atoms for up to about eight steps at Γ, and r²SCAN at one other k-point lined up the sheet and the film's middle by the potentials at their atoms. The insulator's edges are medians over 6 cells of the glass alone, which PET-MAD quenched and r²SCAN relaxed. They are from PBE0 with 1/ε∞ of exact exchange, in one snapshot of PET-MAD's zero-point and 300 K vibrations. The sheet is cut from the 2H crystal, as r²SCAN+rVV10 relaxes that. Its edges are the free sheet's in HSE06, each moved as spin–orbit coupling moves r²SCAN's. The code is our DFT code, but for the crystal, the spin–orbit shifts and the glass's ε∞, which are VASP's.", "check_against_measurements": {"summary": "This method failed its check, against 20 barriers for holes by photoemission on MoS₂ and WS₂ of one or more layers. A change of insulator was 1.31 eV off (root mean square), where 0.5 was allowed and predicting no change gives 1.28. The values were 1.0 eV off, and the worst, one each of TiO₂ and ZnO, 2.5 eV. Three changes of channel on silica were 0.95 eV off, against 0.57. Six conduction edges by internal photoemission were from 0.4 eV too low to 1.4 eV too high. These figures are from before hydrogen was tethered to the anions in the melt. The channel's gap, which the barrier for electrons subtracts, is unchecked, as are the density, the permittivity and the bonds.", "properties": {}}, "caveats": ["The barriers rest on the dipoles of the film's faces, which the potential and the assumed amount of hydrogen set, and the standard errors leave that out. The potential feels no long-range field, and nothing keeps a film unpolarised. So a stack's barriers are for the film's middle, between faces whose own can differ by 2 eV. An insulator that is grown on a sheet may meet it quite differently, and its screening of the sheet's gap isn't included.", "A stack has a gap if r²SCAN gives it over 0.3 eV at its one k-point. The others are averaged in, and the mean is unsound if they are the majority.", "By our own rule, a cell is partly crystallised if its cations' strongest Bragg peak is over half a perfect crystal's. Glassy ones have 0.15 to 0.4 of it, and some lie between.", "The hybrid's gaps of these glasses can miss those of real films by about 2 eV either way. Silica's is 9.9 eV against a measured 8.9 (Afanas'ev and Stesmans, 2000).", "The quick quench leaves defects in some films, such as molecules of water, or silicon with under four anions."], "this_stack": {"electron_barrier_ev": 0.195, "hole_barrier_ev": 2.619, "r2scan_gap_at_one_k_point_ev": 1.603}, "mean_of_all_stacks": {"electron_barrier_ev": 0.077, "hole_barrier_ev": 2.743, "percent_with_a_gap": 87.5}, "partly_crystallised": false, "strongest_bragg_peak_of_the_cations": 0.328, "closest_pair_across_without_hydrogen": {"atoms": "Se–O", "angstrom": 2.86}, "hydrogens_on_no_anion": 0, "oxygens_with_two_or_more_hydrogens": 0, "quench_ps": 13.8, "structure_from_learned_potential": {"lattice_angstrom": [[11.424, 0.0, 0.0], [-5.712, 9.894, 0.0], [0.0, 0.0, 26.302]], "sites_fractional": [["W", 0.1671, 0.68, 0.0544], ["Se", 0.8336, 0.3471, 0.9915], ["Se", 0.8341, 0.3476, 0.1183], ["W", 0.3335, 0.014, 0.0547], ["Se", 0.0003, 0.6801, 0.9915], ["Se", 0.001, 0.6809, 0.1179], ["W", 0.1663, 0.1814, 0.054], ["Se", 0.8341, 0.8471, 0.9922], ["Se", 0.8336, 0.8475, 0.118], ["W", 0.3321, 0.5124, 0.0546], ["Se", 0.9991, 0.1804, 0.991], ["Se", 0.0001, 0.1804, 0.1178], ["W", 0.4999, 0.8477, 0.0546], ["Se", 0.1665, 0.5132, 0.9912], ["Se", 0.1667, 0.5138, 0.118], ["W", 0.5002, 0.347, 0.0549], ["Se", 0.1667, 0.0133, 0.9912], ["Se", 0.1657, 0.015, 0.1166], ["W", 0.6672, 0.6799, 0.0551], ["Se", 0.3344, 0.3474, 0.9911], ["Se", 0.3327, 0.3465, 0.1179], ["W", 0.8337, 0.0144, 0.0548], ["Se", 0.4996, 0.6799, 0.9923], ["Se", 0.4994, 0.6803, 0.1177], ["W", 0.667, 0.1814, 0.0552], ["Se", 0.3336, 0.848, 0.9914], ["Se", 0.3336, 0.8466, 0.1172], ["W", 0.8335, 0.5134, 0.0549], ["Se", 0.5005, 0.1806, 0.9916], ["Se", 0.4993, 0.1799, 0.1183], ["W", 1.0, 0.8469, 0.0547], ["Se", 0.6672, 0.5138, 0.9915], ["Se", 0.6669, 0.5135, 0.1182], ["W", 0.0001, 0.3471, 0.0547], ["Se", 0.6672, 0.0152, 0.9919], ["Se", 0.6665, 0.0136, 0.118], ["O", 0.9875, 0.7865, 0.795], ["O", 0.6405, 0.8851, 0.5507], ["O", 0.7447, 0.7829, 0.7566], ["O", 0.136, 0.2863, 0.3863], ["N", 0.3705, 0.2612, 0.5789], ["O", 0.2935, 0.2409, 0.6855], ["O", 0.2823, 0.1396, 0.4926], ["Nb", 0.4458, 0.2299, 0.6466], ["Ta", 0.9271, 0.3752, 0.7785], ["O", 0.0394, 0.4291, 0.722], ["O", 0.0882, 0.8189, 0.4415], ["O", 0.8566, 0.1149, 0.3907], ["O", 0.0018, 0.0062, 0.7386], ["O", 0.997, 0.3163, 0.4801], ["Ta", 0.6011, 0.947, 0.4846], ["O", 0.5118, 0.7599, 0.8026], ["Ta", 0.3422, 0.6104, 0.8417], ["Ta", 0.8045, 0.8284, 0.6833], ["O", 0.3895, 0.3534, 0.3314], ["O", 0.5119, 0.6075, 0.8643], ["O", 0.7042, 0.1374, 0.5018], ["Ta", 0.6819, 0.7838, 0.8294], ["O", 0.6706, 0.8566, 0.4453], ["O", 0.9796, 0.1322, 0.3067], ["Ta", 0.4151, 0.3235, 0.5048], ["O", 0.526, 0.3238, 0.7067], ["O", 0.7125, 0.4396, 0.3525], ["O", 0.7972, 0.3004, 0.4183], ["O", 0.0684, 0.8987, 0.5378], ["Ta", 0.0573, 0.363, 0.6554], ["Ta", 0.6599, 0.5421, 0.5959], ["Ta", 0.1105, 0.0941, 0.6735], ["O", 0.5204, 0.944, 0.7403], ["Ta", 0.4668, 0.7983, 0.5807], ["Ta", 0.0378, 0.263, 0.5461], ["Ta", 0.9774, 0.5934, 0.5908], ["O", 0.0169, 0.1971, 0.6906], ["O", 0.1998, 0.3768, 0.2795], ["O", 0.2962, 0.9322, 0.3797], ["Ta", 0.7566, 0.7819, 0.4058], ["O", 0.7927, 0.1923, 0.7752], ["Ta", 0.7456, 0.3173, 0.4864], ["Ta", 0.3152, 0.4148, 0.5971], ["O", 0.8575, 0.524, 0.4564], ["O", 0.2117, 0.0322, 0.6214], ["O", 0.2362, 0.4242, 0.8664], ["Ta", 0.2498, 0.8842, 0.6524], ["O", 0.848, 0.49, 0.7746], ["O", 0.2726, 0.6315, 0.7782], ["O", 0.2772, 0.7746, 0.699], ["N", 0.1214, 0.8426, 0.2939], ["O", 0.7346, 0.2273, 0.6862], ["O", 0.7524, 0.0217, 0.2491], ["O", 0.9829, 0.6711, 0.3635], ["O", 0.1803, 0.0672, 0.3418], ["O", 0.4436, 0.4006, 0.4371], ["Ta", 0.1731, 0.0911, 0.5538], ["O", 0.5799, 0.3056, 0.4936], ["O", 0.2485, 0.445, 0.6636], ["O", 0.2671, 0.3672, 0.5221], ["O", 0.6856, 0.8565, 0.8957], ["O", 0.865, 0.7016, 0.7034], ["O", 0.642, 0.0892, 0.6084], ["O", 0.5049, 0.2252, 0.3888], ["Ta", 0.4809, 0.0597, 0.3683], ["O", 0.7571, 0.672, 0.839], ["Nb", 0.8829, 0.0832, 0.762], ["O", 0.6898, 0.7043, 0.6354], ["Ta", 0.7803, 0.0338, 0.3212], ["N", 0.7662, 0.9862, 0.6989], ["Ta", 0.8757, 0.4967, 0.3859], ["O", 0.2158, 0.1594, 0.2516], ["Ta", 0.7592, 0.2838, 0.6161], ["O", 0.2805, 0.9652, 0.2039], ["O", 0.3998, 0.615, 0.5811], ["O", 0.0667, 0.6487, 0.5279], ["O", 0.4277, 0.0659, 0.2966], ["Ta", 0.6299, 0.0309, 0.6807], ["O", 0.4782, 0.4629, 0.6416], ["N", 0.9406, 0.4458, 0.637], ["O", 0.4732, 0.6298, 0.7131], ["O", 0.9368, 0.8787, 0.3802], ["N", 0.8372, 0.6255, 0.5671], ["O", 0.3108, 0.708, 0.8844], ["Ta", 0.4158, 0.7525, 0.7323], ["O", 0.0754, 0.7466, 0.6325], ["Ta", 0.9785, 0.7439, 0.4971], ["O", 0.1412, 0.4357, 0.5829], ["O", 0.9956, 0.4425, 0.8446], ["O", 0.4368, 0.0642, 0.6627], ["O", 0.637, 0.6067, 0.3832], ["O", 0.8404, 0.387, 0.5468], ["N", 0.0336, 0.2555, 0.7901], ["Nb", 0.2625, 0.0116, 0.2646], ["Ta", 0.1044, 0.8755, 0.3686], ["Ta", 0.528, 0.4055, 0.3757], ["O", 0.8251, 0.7437, 0.466], ["O", 0.3342, 0.3894, 0.7727], ["Ta", 0.9794, 0.2882, 0.4091], ["N", 0.1365, 0.2146, 0.6042], ["O", 0.8162, 0.9759, 0.8189], ["O", 0.6154, 0.5271, 0.7581], ["O", 0.5127, 0.8394, 0.6532], ["Ta", 0.8105, 0.6365, 0.7712], ["O", 0.9088, 0.2249, 0.5974], ["O", 0.3298, 0.8499, 0.5974], ["O", 0.0027, 0.436, 0.3676], ["O", 0.1878, 0.973, 0.7118], ["Ta", 0.1647, 0.2247, 0.3213], ["Ta", 0.1409, 0.9516, 0.7835], ["Nb", 0.191, 0.2767, 0.8176], ["O", 0.5453, 0.5042, 0.541], ["O", 0.5335, 0.9962, 0.4259], ["O", 0.7154, 0.8608, 0.3425], ["N", 0.1727, 0.105, 0.8242], ["O", 0.9538, 0.9401, 0.6418], ["O", 0.4276, 0.8424, 0.5108], ["N", 0.6372, 0.3599, 0.6143], ["O", 0.6422, 0.0734, 0.334], ["Ta", 0.459, 0.4512, 0.7187], ["O", 0.0281, 0.1039, 0.5195], ["O", 0.2664, 0.9096, 0.8107], ["H", 0.289, 0.4539, 0.2774], ["H", 0.229, 0.2101, 0.2207], ["H", 0.6829, 0.0267, 0.2303], ["H", 0.0829, 0.7492, 0.2786], ["H", 0.0503, 0.4156, 0.8638], ["H", 0.6171, 0.7951, 0.9191], ["H", 0.5208, 0.541, 0.8836], ["H", 0.2769, 0.8443, 0.8306]]}, "structure_after_r2scan": {"lattice_angstrom": [[11.424, 0.0, 0.0], [-5.712, 9.894, 0.0], [0.0, 0.0, 26.302]], "sites_fractional": [["W", 0.1731, 0.6999, 0.0509], ["Se", 0.8384, 0.3665, 0.9879], ["Se", 0.8395, 0.3673, 0.115], ["W", 0.3389, 0.0328, 0.0516], ["Se", 0.0061, 0.7, 0.9876], ["Se", 0.0069, 0.7003, 0.1148], ["W", 0.1719, 0.2, 0.0506], ["Se", 0.8404, 0.8664, 0.9881], ["Se", 0.8396, 0.8668, 0.1151], ["W", 0.3372, 0.5317, 0.0515], ["Se", 0.0049, 0.1997, 0.9872], ["Se", 0.0059, 0.1998, 0.1146], ["W", 0.5057, 0.8673, 0.0512], ["Se", 0.1714, 0.5324, 0.9876], ["Se", 0.1717, 0.533, 0.1149], ["W", 0.5058, 0.3663, 0.0517], ["Se", 0.1725, 0.0327, 0.9875], ["Se", 0.1719, 0.0347, 0.1141], ["W", 0.6734, 0.7001, 0.0517], ["Se", 0.3399, 0.3666, 0.9877], ["Se", 0.3379, 0.3655, 0.1148], ["W", 0.8394, 0.033, 0.0512], ["Se", 0.5045, 0.6988, 0.9892], ["Se", 0.5051, 0.6997, 0.1147], ["W", 0.6724, 0.2007, 0.0519], ["Se", 0.3394, 0.8675, 0.9875], ["Se", 0.3397, 0.8657, 0.1144], ["W", 0.8395, 0.5336, 0.0514], ["Se", 0.5057, 0.1998, 0.9881], ["Se", 0.5047, 0.1992, 0.1154], ["W", 0.006, 0.8666, 0.0514], ["Se", 0.6722, 0.5332, 0.9879], ["Se", 0.6729, 0.5333, 0.115], ["W", 0.0053, 0.3664, 0.0513], ["Se", 0.673, 0.0352, 0.9882], ["Se", 0.6727, 0.0333, 0.1149], ["O", 0.9879, 0.7865, 0.7999], ["O", 0.6384, 0.881, 0.5516], ["O", 0.7415, 0.7757, 0.7586], ["O", 0.1311, 0.277, 0.3886], ["N", 0.3667, 0.2531, 0.5803], ["O", 0.2899, 0.233, 0.6857], ["O", 0.2818, 0.1337, 0.4941], ["Nb", 0.4423, 0.2215, 0.6478], ["Ta", 0.9347, 0.3757, 0.7807], ["O", 0.0395, 0.4245, 0.7223], ["O", 0.0841, 0.8121, 0.4421], ["O", 0.85, 0.105, 0.3914], ["O", 0.9984, 0.9962, 0.7387], ["O", 0.9896, 0.3067, 0.4808], ["Ta", 0.596, 0.9417, 0.4844], ["O", 0.5101, 0.7537, 0.8018], ["Ta", 0.3408, 0.6097, 0.8428], ["Ta", 0.8077, 0.8246, 0.6862], ["O", 0.3859, 0.3455, 0.3325], ["O", 0.512, 0.6096, 0.866], ["O", 0.6972, 0.1318, 0.5031], ["Ta", 0.6801, 0.7807, 0.8305], ["O", 0.6679, 0.8499, 0.4474], ["O", 0.9752, 0.1307, 0.3084], ["Ta", 0.4139, 0.3181, 0.5053], ["O", 0.5216, 0.3116, 0.7081], ["O", 0.7093, 0.433, 0.3529], ["O", 0.7923, 0.2927, 0.419], ["O", 0.0666, 0.8928, 0.5386], ["Ta", 0.0567, 0.3548, 0.6559], ["Ta", 0.6577, 0.5349, 0.5975], ["Ta", 0.1074, 0.0851, 0.6746], ["O", 0.5162, 0.9366, 0.7412], ["Ta", 0.4664, 0.794, 0.5815], ["Ta", 0.0348, 0.2567, 0.5469], ["Ta", 0.972, 0.5792, 0.5898], ["O", 0.0162, 0.1908, 0.6923], ["O", 0.1971, 0.3743, 0.2826], ["O", 0.2924, 0.9265, 0.3804], ["Ta", 0.7527, 0.7753, 0.4073], ["O", 0.7988, 0.194, 0.7758], ["Ta", 0.7449, 0.3134, 0.4871], ["Ta", 0.3153, 0.4102, 0.5976], ["O", 0.857, 0.5174, 0.4568], ["O", 0.2068, 0.0229, 0.6219], ["O", 0.239, 0.4236, 0.868], ["Ta", 0.2441, 0.8743, 0.6529], ["O", 0.8545, 0.4913, 0.777], ["O", 0.2708, 0.6225, 0.7781], ["O", 0.2734, 0.7667, 0.6994], ["N", 0.1148, 0.8383, 0.2948], ["O", 0.7264, 0.2193, 0.6876], ["O", 0.7429, 0.9934, 0.2513], ["O", 0.9814, 0.6654, 0.3647], ["O", 0.1753, 0.0623, 0.3434], ["O", 0.4413, 0.3937, 0.4382], ["Ta", 0.1707, 0.0853, 0.5547], ["O", 0.5799, 0.3035, 0.4952], ["O", 0.2474, 0.4415, 0.6637], ["O", 0.2676, 0.3635, 0.5227], ["O", 0.6829, 0.8667, 0.8934], ["O", 0.8759, 0.7063, 0.7075], ["O", 0.641, 0.0802, 0.6101], ["O", 0.5027, 0.2188, 0.3903], ["Ta", 0.477, 0.0542, 0.3676], ["O", 0.753, 0.6664, 0.8411], ["Nb", 0.888, 0.0837, 0.7638], ["O", 0.6919, 0.694, 0.6397], ["Ta", 0.7736, 0.0234, 0.3214], ["N", 0.7666, 0.9822, 0.7016], ["Ta", 0.8736, 0.4899, 0.3857], ["O", 0.2078, 0.1537, 0.2528], ["Ta", 0.7555, 0.2741, 0.6177], ["O", 0.2724, 0.9619, 0.2038], ["O", 0.3992, 0.6101, 0.5826], ["O", 0.0641, 0.6414, 0.528], ["O", 0.4219, 0.0625, 0.2975], ["Ta", 0.6281, 0.0228, 0.6828], ["O", 0.4764, 0.4546, 0.6431], ["N", 0.9369, 0.4331, 0.638], ["O", 0.4715, 0.6217, 0.7135], ["O", 0.9329, 0.8729, 0.3821], ["N", 0.8347, 0.6178, 0.5679], ["O", 0.3096, 0.7126, 0.8825], ["Ta", 0.413, 0.7442, 0.7324], ["O", 0.0729, 0.7329, 0.6317], ["Ta", 0.9763, 0.7382, 0.4979], ["O", 0.1374, 0.4295, 0.583], ["O", 0.0066, 0.4471, 0.8459], ["O", 0.431, 0.0548, 0.6635], ["O", 0.6335, 0.5996, 0.3849], ["O", 0.8394, 0.383, 0.5481], ["N", 0.0389, 0.255, 0.7921], ["Nb", 0.2563, 0.0073, 0.2644], ["Ta", 0.1015, 0.8714, 0.3693], ["Ta", 0.5253, 0.3987, 0.3762], ["O", 0.8217, 0.736, 0.4678], ["O", 0.3365, 0.3834, 0.7739], ["Ta", 0.9727, 0.2785, 0.4094], ["N", 0.1343, 0.211, 0.605], ["O", 0.8227, 0.972, 0.819], ["O", 0.6209, 0.5216, 0.757], ["O", 0.5118, 0.8328, 0.6548], ["Ta", 0.8148, 0.6359, 0.7748], ["O", 0.9036, 0.2145, 0.5973], ["O", 0.3302, 0.8467, 0.5982], ["O", 0.9963, 0.425, 0.3671], ["O", 0.1841, 0.9642, 0.712], ["Ta", 0.1596, 0.2196, 0.3227], ["Ta", 0.143, 0.9467, 0.7845], ["Nb", 0.1959, 0.2751, 0.8205], ["O", 0.5394, 0.4965, 0.5436], ["O", 0.5298, 0.9881, 0.4256], ["O", 0.7091, 0.852, 0.3447], ["N", 0.1768, 0.1025, 0.8236], ["O", 0.9511, 0.937, 0.6415], ["O", 0.4242, 0.8352, 0.5117], ["N", 0.6354, 0.3536, 0.6149], ["O", 0.6392, 0.0688, 0.3339], ["Ta", 0.4618, 0.4457, 0.7203], ["O", 0.0293, 0.0998, 0.5194], ["O", 0.2682, 0.9033, 0.8103], ["H", 0.2866, 0.4454, 0.2743], ["H", 0.2142, 0.1995, 0.2213], ["H", 0.7359, 0.0226, 0.2177], ["H", 0.074, 0.7453, 0.2789], ["H", 0.0556, 0.4182, 0.8677], ["H", 0.6104, 0.8115, 0.9169], ["H", 0.5214, 0.5532, 0.891], ["H", 0.2827, 0.8512, 0.8362]]}, "definitions": "The barrier for holes is the channel's valence edge less the insulator's, and that for electrons is the insulator's conduction edge less the channel's. By our own rule, the glass's valence edge passes over one filled level for every 20 anions, which in oxides usually puts it 0.2 to 0.7 eV under the highest, and with nitrogen can put it further. Its conduction edge passes over up to as many empty levels that are spread over fewer than ten atoms.", "run_times": ["r²SCAN and HSE06 on the channel in our DFT code, 2 runs (3 to 12 atoms): 24 to 45 s each on 16 vCPUs (AMD EPYC, Intel Xeon).", "melt, quench and vibrations of the glass with PET-MAD, 6 runs (98 atoms): 1,876 to 2,404 s each on 4 vCPUs (AMD EPYC).", "r²SCAN relaxation of the glass in our DFT code, 6 runs (98 atoms): 237 to 510 s each on 16 vCPUs (AMD EPYC, Intel Xeon).", "levels of the glass in our DFT code, once with HSE06 and twice with dielectric-dependent PBE0, 6 runs (98 atoms): 251 to 741 s each on 16 vCPUs (AMD EPYC, Intel Xeon).", "melt and quench of the film with PET-MAD, 16 runs (130 atoms): 997 to 2,521 s each on 4 vCPUs (AMD EPYC, Intel Xeon).", "relaxation of the sheet on the film with PET-MAD and D3, 16 runs (166 atoms): 310 to 931 s each on 4 vCPUs (AMD EPYC, Intel Xeon).", "r²SCAN+rVV10 relaxation of the stack in our DFT code, 16 runs (166 atoms): 125 to 437 s each on 16 vCPUs (AMD EPYC, Intel Xeon)."]}